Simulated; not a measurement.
{"formula": "Y3ScSb4", "space_group": "Cmmm", "property": "electric field gradients and quadrupole couplings", "method": {"name": "r²SCAN+rVV10", "program": "dft", "known_error": "In our tests on 74 crystals, 83 quadrupole couplings of various elements lay typically 10% from the measured ones, and within 25% four times in five, though small ones can be far off."}, "notes": ["The gradients are for atoms at rest. Vzz is the tensor's principal value of largest size. A coupling is the size of eQVzz/h, for the isotope's tabulated quadrupole moment Q (Stone, IAEA, INDC(NDS)-0833, 2021). A site's number counts its element's sites in the structure's order.", "Spin–orbit coupling is left out, which can move the gradients at and beside Sb. In our tests it moved some heavy elements' by next to nothing, and Bi's in Bi₂Se₃ by over half."], "caution": "Some of these results are doubtful; see the notes after them.", "values": {"sites": {"Y1": {"Vzz_1e21_V_per_m2": 0.19, "asymmetry": 0.47}, "Y2": {"Vzz_1e21_V_per_m2": 0.23, "asymmetry": 0.25}, "Sc": {"Vzz_1e21_V_per_m2": -0.04}, "Sb1": {"Vzz_1e21_V_per_m2": -3.68, "asymmetry": 0.09, "Vzz_axis": "along b (towards a neighbouring Y)", "isotope": "121Sb", "quadrupole_coupling_size_MHz": 48.3, "highest_NQR_line_MHz": 14.5}, "Sb2": {"Vzz_1e21_V_per_m2": 3.77, "asymmetry": 0.02, "Vzz_axis": "along b (along its bonds to Sc and Y)", "isotope": "121Sb", "quadrupole_coupling_size_MHz": 49.5, "highest_NQR_line_MHz": 14.9}}}, "structure": {"cell": {"a": 8.633, "b": 12.216, "c": 4.319}, "sites": [["Y", "2a", 0, 0, 0], ["Y", "4f", 0.25, 0.25, 0.5], ["Sc", "2b", 0.5, 0, 0], ["Sb", "4h", 0.2598, 0, 0.5], ["Sb", "4i", 0, 0.2549, 0]], "relaxed_in": "r²SCAN+rVV10", "starting_structure": "a calculated one from the Alexandria database"}, "ground_state": {"method": "r²SCAN+rVV10", "program": "dft", "energy_above_hull_meV_per_atom": 14, "magnetic_order": "none"}, "notes_on_the_results": {"notes": ["By Löwdin's projections, Sb1's p orbital along the axis of Vzz holds 1.35 electrons, and the two across it 1.34 each on average; Sb2's p orbital along the axis of Vzz holds 1.33 electrons, and the two across it 1.34 each on average. These counts move charge from anions to cations, so they compare only between sites with like neighbours, and to about 0.03 electron. In our tests an imbalance of under 0.2 electron followed the gradient poorly.", "At Y1, Y2 and Sc, a coarser mesh of k-points may change the gradient by up to a quarter, or by 0.04 × 10²¹ V/m² where it is small.", "At Sc the asymmetry comes out as 0.07, and 45Sc's coupling and highest NQR line as 0.205 and 0.044 MHz. Only Vzz is given as a value, and it shows only that the gradient is near zero, since in a metal so small a one may be mostly the k-mesh's noise."]}, "run_times": {"this_property": ["r²SCAN+rVV10 single point with electric field gradients, 2 runs (8 atoms): 12 s (864 k-points) and 20 s (1,920 k-points) on 16 vCPUs (AMD EPYC).", "r²SCAN+rVV10 single point (8 atoms, 384 k-points): 36 s on 4 vCPUs (AMD EPYC).", "Together these used 11 vCPU-minutes."]}}